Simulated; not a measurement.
{"formula": "V8MoCr2", "space_group": "C2/m", "property": "plasma frequency and Fermi velocity", "method": {"name": "r²SCAN", "program": "The DFT code and BoltzTraP2 26.3.1", "known_error": "In our tests on 28 metals, its plasma frequencies missed the measured ones by 13% in the median and were mostly too high, most of all in the magnets Fe and FeSn, at 1.7 and 2.6 times the measured."}, "notes": ["BoltzTraP2 interpolated the bands from 3128 irreducible k-points. The sums over the Fermi surface are at 300 K, without spin–orbit coupling. The plasma frequency is Drude's, unscreened. All electrons are taken to have one mean free path λ, which isn't calculated. Correlations that make electrons heavier are left out.", "These are the figures of the magnetic order that is given, and can change much with that order.", "The remaining notes are on the crystal's structure and ground state.", "r²SCAN puts the magnetic metals Cr, Fe and Co too low in energy beside many of their compounds, so one that has been made can seem unstable, most of all where that element is among its competing phases.", "r²SCAN can give a metal moments that are too large, or that the real one lacks, and can choose the wrong order."], "values": {"plasma_frequency_eV": 4.77, "rms_fermi_velocity_1e5_m_per_s": 2.99, "resistivity_times_mean_free_path_1e-16_ohm_m2": 7.04, "lowest_plasma_frequency_eV": 3.61, "highest_plasma_frequency_eV": 6.15, "resistivity_times_mean_free_path_along_best_axis_1e-16_ohm_m2": 4.4, "resistivity_times_mean_free_path_along_worst_axis_1e-16_ohm_m2": 11.7}, "structure": {"cell": {"a": 15.05, "b": 2.981, "c": 6.762, "beta": 106.69}, "sites": [["V", "4i", 0.0934, 0, 0.4644], ["V", "4i", 0.1851, 0, 0.9042], ["V", "4i", 0.3604, 0, 0.8133], ["V", "4i", 0.454, 0, 0.2721], ["Mo", "2a", 0, 0, 0], ["Cr", "4i", 0.2713, 0, 0.3678]], "relaxed_in": "r²SCAN", "starting_structure": "a calculated one from the Alexandria database"}, "ground_state": {"method": "r²SCAN", "program": "dft", "energy_above_hull_meV_per_atom": 37, "magnetic_order": "antiferromagnetic"}, "notes_on_the_results": {"notes": ["The plasma frequency is 6.15 eV along b, 4.17 at 2° from the normal to the ab plane and 3.61 at 2° from a, with a root mean square of 4.77. On their own k-mesh, these sums have 1.29 states per eV and atom at the Fermi level.", "The resistivity times λ is 4.40 × 10⁻¹⁶ Ω m² along b, 8.82 normal to the ab plane and 11.7 along a, with a harmonic mean of 7.04."]}, "run_times": {"this_property": ["r²SCAN single point with band energies, 13 runs (11 atoms, 648 k-points, spin-polarised): from 50 s (bands at 153 k-points) to 96 s (bands at 521 k-points) on 16 vCPUs (AMD EPYC), summing to 17 min.", "BoltzTraP2, band interpolation and Boltzmann transport, 4 runs (11 atoms, 26 bands): from 5 s (153 irreducible k-points) to 55 s (3,128 irreducible k-points) on 4 vCPUs (AMD EPYC), summing to 75 s.", "Together these used 4.7 vCPU-hours."]}}